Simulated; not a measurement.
{"formula": "LiAc4AuO8", "space_group": "Cmmm", "property": "relaxed structure and formation energy", "method": {"name": "r²SCAN", "program": "dft", "known_error": "On oxides and halides in our tests, it missed measured formation enthalpies by 0.07 eV per atom and volumes by 1% on average."}, "notes": ["A learned potential took the relaxation's first steps, and DFT finished it. No distortion of lower symmetry was looked for, except any that an order of spins or orbitals brings, so the crystal may be unstable against one.", "The values with spin–orbit coupling rest on a further run, with no atom moved. All the others leave it out.", "The hull is built from a list of measured and predicted phases of these elements, in the same method. Most of those were relaxed by a learned potential and then loosely by DFT, which in a few left the potential's cell as it was.", "In our tests the cohesive energies of 22 transition metals missed by 0.4 eV per atom on average, and a compound carries its elements' errors in proportion.", "A label such as Ac1 counts that element's sites, in the structure's order.", "The formation energy is relative to bcc Li, fcc Au, fcc Ac and O₂ molecules.", "Our list of phases has no other structure of this formula, so none was compared.", "Actinium has no stable isotope, so this crystal is radioactive.", "In our tests on compounds of Rh, Ir, Pd, Pt or Au with oxygen or a halogen, the gap in r²SCAN was typically 30 to 50% narrower than HSE06's, which may itself be too wide."], "structure": {"cell": {"a": 5.905, "b": 13.038, "c": 5.906}, "sites": [["Li", "2a", 0, 0, 0], ["Au", "2c", 0.5, 0, 0.5], ["Ac", "4i", 0, 0.3521, 0], ["Ac", "4j", 0, 0.1486, 0.5], ["O", "8m", 0.25, 0.25, 0.249], ["O", "8o", 0.2562, 0, 0.2566]], "relaxed_in": "r²SCAN", "before_relaxation": {"source": "a guess, made by putting other elements into another crystal's structure, and relaxing or resizing it with learned potentials", "space_group": "Cmmm", "cell": {"a": 5.879, "b": 12.909, "c": 5.88}, "sites": [["Li", "2a", 0, 0, 0], ["Au", "2c", 0.5, 0, 0.5], ["Ac", "4i", 0, 0.354, 0], ["Ac", "4j", 0, 0.1461, 0.5], ["O", "8m", 0.25, 0.25, 0.2494], ["O", "8o", 0.2471, 0, 0.2475]]}}, "values": {"formation_energy_eV_per_atom": -2.927, "energy_above_hull_meV_per_atom": 0, "cohesive_energy_eV_per_atom": 5.91, "band_gap_eV": 1.87, "gap_is_direct": false, "least_direct_gap_eV": 1.93, "density_g_per_cm3": 9.06, "volume_Å3_per_atom": 16.24, "magnetic_order": "none", "formation_energy_with_spin_orbit_eV_per_atom": -2.93, "band_gap_with_spin_orbit_eV": 1.88, "least_direct_gap_with_spin_orbit_eV": 1.89, "dimensions_of_bonding": 3, "is_polar": false, "nearest_neighbours_Å": {"Au–O": 2.03, "Li–O": 2.14, "Ac–O": 2.47}, "neighbours": {"Li": "4 O at 2.14 Å [LiO₄ square]", "Au": "4 O at 2.03 Å [AuO₄ square]", "Ac1": "8 O (4 at 2.47 and 4 at 2.84 Å) [AcO₈ cube]", "Ac2": "8 O (4 at 2.47 and 4 at 2.85 Å) [AcO₈ cube]", "O1": "4 Ac at 2.47 Å", "O2": "1 Au at 2.03 Å, 1 Li at 2.14 Å and 4 Ac (2 at 2.84 and 2 at 2.85 Å)"}, "shortest_distances_of_other_pairs_Å": {"Li–Ac": 3.53, "Au–Ac": 3.53, "Ac–Ac": 3.86}, "lowest_mixture_of_other_formulas": [{"formula": "Ac3AuO6", "space_group": "P2/m", "share_of_atoms": 0.571, "formation_energy_eV_per_atom": -2.874, "structure_is_by_analogy": true}, {"formula": "Ac2O3", "space_group": "P-3m1", "share_of_atoms": 0.286, "formation_energy_eV_per_atom": -3.6, "structure_is_from": "the Materials Project"}, {"formula": "Li5AuO4", "space_group": "C2/m", "share_of_atoms": 0.143, "formation_energy_eV_per_atom": -1.664, "structure_is_from": "the Materials Project"}], "energy_above_that_mixture_meV_per_atom": -19}, "notes_on_the_results": {"notes": ["Through its 4 O, Li shares edges with 8 Ac, and corners with 4 Au. Through its 4 O, Au shares edges with 8 Ac, and corners with 4 Li. Through its 8 O, each Ac shares a face with 1 Ac, edges with 2 Li, 2 Au and 8 Ac, and corners with 4 Ac.", "The relaxed crystal is itself among the listed phases, one built by analogy with a form of LiLa₄AuO₈.", "No moments survive from a start with parallel spins.", "The band gap is indirect, from a point near k = (0, 0, 0.43) to the zone-boundary point k = (0.5, 0.5, 0.5). The least direct gap lies at the zone-boundary point k = (0.5, 0.5, 0.5). Here k is in the reciprocal axes of the conventional cell."]}, "run_times": {"relaxation_and_ground_state": ["The learned potential PET-MAD, first guess at the structure, which DFT may not use (14 atoms): 12 s on 4 vCPUs (AMD EPYC).", "r²SCAN single point, 3 runs (14 atoms): from 24 s (36 k-points) to 59 s (48 k-points, spin-polarised) on 4 vCPUs (Intel Xeon), summing to 2.1 min.", "r²SCAN relaxation (14 atoms, 96 k-points, 7 steps): 24 s on 16 vCPUs (AMD EPYC).", "r²SCAN single point with band energies (14 atoms, 48 k-points, bands at 77 k-points): 8 s on 16 vCPUs (AMD EPYC).", "r²SCAN single point with band energies, 2 runs (14 atoms, 48 k-points): 28 s (bands at 7 k-points) and 32 s (bands at 33 k-points) on 4 vCPUs (Intel Xeon).", "r²SCAN+SOC single point with band energies (14 atoms, 36 k-points, bands at 14 k-points): 27 s on 16 vCPUs (AMD EPYC).", "Together these used 29 vCPU-minutes."]}}